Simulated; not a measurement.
{"series": "NH2* → NH* + H* on Mo(110)", "what_changes": "the layer that covers the face", "about": "These values are gathered from the members' own records, and the series may have further members that aren't given here. A pair of members is compared in the methods that have both. The methods disagree on it if two put it in opposite orders, each by more than any stated margin, and it's otherwise too close to tell if one is within that margin. Signs are counted likewise. A percentage is null where the mean size is within the margin. Agreement between methods doesn't show that they're right.", "quantities": [{"quantity": "the top above the reactants, in eV", "methods_and_checks": ["Plane-wave PAW DFT. rev-vdW-DF2 made the structures and vibrations, from starts that learned potentials proposed, and r²SCAN+rVV10, optB88-vdW and RPBE are single points on those structures. optB88-vdW is close kin to rev-vdW-DF2, so their agreement shows little. RPBE has no dispersion, so it binds large fragments too weakly, to the slab and to each other. A star marks what is adsorbed. Energies are electronic, with no zero-point energy unless they say so. PET-MAD ran with D3 dispersion. A covered cell keeps its whole layer, and no barrier to getting through that is counted. Against 15 barriers of small molecules on Ru, Rh, Ir and NiAl, derived from measurements (three are those of functionals that match molecular beams, one of them RPBE), the mean absolute error was 0.41 eV (46% of the mean size) in rev-vdW-DF2, 0.50 (55%) in r²SCAN+rVV10, 0.35 (39%) in optB88-vdW and 0.16 (18%) in RPBE. On average rev-vdW-DF2 put the 7 from the gas 0.56 eV (77%) too low, the 5 splittings on the surface 0.29 eV (31%) too low and the 3 recombinations 0.28 eV (22%) too high. In rev-vdW-DF2, 29 differences between them of over 0.2 eV (0.87 on average) were 58% off, and 86% had the right sign. So rev-vdW-DF2 missed our pass mark (0.2 eV and 25%, with differences under 50% off and 85% right in sign). RPBE met it. Trends between faces are barely tested. No measured case had a halogen, a precursor or a large ligand, or was on Mo or a silicide. That check is of clean faces. Among spectators only two values were checked, water's binding among O on Ru and CO's barrier to burning among O on Rh (with 0.44 of a layer, against the measured 0.5), and the mean absolute error was 0.18 eV (20% of the mean size) in rev-vdW-DF2, 0.33 (37%) in r²SCAN+rVV10, 0.18 (21%) in optB88-vdW and 0.27 (30%) in RPBE. These are too few for a pass."], "members": [{"member": "none", "rev-vdW-DF2": 0.52, "r²SCAN+rVV10": 0.5, "optB88-vdW": 0.59, "RPBE": 0.62}, {"member": "NH*, 8 in the cell, or 7.1 a nm²", "note": "Its own record lists doubts. ", "rev-vdW-DF2": 0.6, "r²SCAN+rVV10": 0.7, "optB88-vdW": 0.69, "RPBE": 0.63}, {"member": "NH*, 14 in the cell, or 12.5 a nm²", "note": "Its own record lists doubts.", "rev-vdW-DF2": 1.04, "r²SCAN+rVV10": 1.09, "optB88-vdW": 1.13, "RPBE": 1.17}], "agreement": {"margin": 0.05, "all methods but RPBE": {"on_each_member's_sign": {"agree": 3, "disagree": 0}, "on_each_pair's_order": {"agree": 3, "disagree": 0}}, "all methods": {"on_each_member's_sign": {"agree": 3, "disagree": 0}, "on_each_pair's_order": {"agree": 2, "disagree": 0, "too_close_to_tell": 1}}, "r²SCAN+rVV10 against rev-vdW-DF2": {"on_each_member's_sign": {"agree": 3, "disagree": 0}, "on_each_pair's_order": {"agree": 3, "disagree": 0}, "mean_difference": 0.0433, "mean_absolute_difference_as_percent_of_the_mean_size": 7.9, "mean_absolute_difference_in_changes_between_members_as_percent_of_their_mean_size": 23.1}, "optB88-vdW against rev-vdW-DF2": {"on_each_member's_sign": {"agree": 3, "disagree": 0}, "on_each_pair's_order": {"agree": 3, "disagree": 0}, "mean_difference": 0.0833, "mean_absolute_difference_as_percent_of_the_mean_size": 11.6, "mean_absolute_difference_in_changes_between_members_as_percent_of_their_mean_size": 3.8}, "RPBE against rev-vdW-DF2": {"on_each_member's_sign": {"agree": 3, "disagree": 0}, "on_each_pair's_order": {"agree": 2, "disagree": 0, "too_close_to_tell": 1}, "mean_difference": 0.0867, "mean_absolute_difference_as_percent_of_the_mean_size": 12.0, "mean_absolute_difference_in_changes_between_members_as_percent_of_their_mean_size": 19.2}}}]}